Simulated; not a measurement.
{"formula": "Bi6O8S", "space_group": "R-3", "property": "relaxed structure and formation energy", "method": {"name": "r²SCAN", "program": "dft", "known_error": "On oxides and halides in our tests, it missed measured formation enthalpies by 0.07 eV per atom and volumes by 1% on average. Its competing phases and elements may have used one too. Put on one zero, their energies agreed within 0.13 meV per atom in nine of ten, but about one magnetic run in fifty ended in another state."}, "notes": ["The values with spin–orbit coupling rest on a further run, with no atom moved. All the others leave it out. In our tests on four compounds of Pb, formation energies lay 0.12 eV per atom below measured enthalpies on average without the coupling, and 0.03 below with it.", "The hull is built from a list of measured and predicted phases of these elements, in the same method. Most of those were relaxed by a learned potential and then loosely by DFT, which in a few left the potential's cell as it was.", "Without spin–orbit coupling, which lowers free atoms of Tl, Pb, Bi and Po, the cohesive energy is too high.", "A label such as O1 counts that element's sites, in the structure's order.", "The formation energy is relative to rhombohedral Bi, O₂ molecules and orthorhombic S₈.", "Our list of phases has no other structure of this formula, so none was compared.", "With spin–orbit coupling a gap in r²SCAN is usually too narrow, so it needn't be nearer the real one than the gap without."], "caution": "Some of these results are doubtful; see the notes after them.", "values": {"formation_energy_eV_per_atom": -1.178, "energy_above_hull_meV_per_atom": 26, "cohesive_energy_eV_per_atom": 3.8, "band_gap_eV": 2.39, "gap_is_direct": false, "least_direct_gap_eV": 2.67, "density_g_per_cm3": 8.37, "volume_Å3_per_atom": 18.69, "magnetic_order": "none", "formation_energy_with_spin_orbit_eV_per_atom": -1.01, "band_gap_with_spin_orbit_eV": 2.15, "least_direct_gap_with_spin_orbit_eV": 2.44, "dimensions_of_bonding": 3, "is_polar": false, "nearest_neighbours_Å": {"Bi–O": 2.1, "Bi–S": 3.04}, "neighbours": {"Bi": "5 O (4 at 2.10 to 2.47 and 1 at 2.81 Å) and 1 S at 3.04 Å", "O1": "3 Bi at 2.26 Å", "O2": "4 Bi (3 at 2.10 to 2.47 and 1 at 2.81 Å)", "S": "6 Bi at 3.04 Å"}, "shortest_distances_of_other_pairs_Å": {"Bi–Bi": 3.68}, "lowest_mixture_of_other_formulas": [{"formula": "Bi14O20(SO4)", "space_group": "Cm", "share_of_atoms": 0.709, "formation_energy_eV_per_atom": -1.341, "structure_is_from": "the Materials Project"}, {"formula": "Bi2O2S", "space_group": "Pnnm", "share_of_atoms": 0.242, "formation_energy_eV_per_atom": -1.044, "structure_is_from": "the Materials Project"}, {"formula": "Bi", "share_of_atoms": 0.049}], "energy_above_that_mixture_meV_per_atom": 26}, "structure": {"cell": {"a": 6.885, "c": 20.487}, "sites": [["Bi", "18f", 0.0004, 0.3203, 0.428], ["O", "6c", 0, 0, 0.404], ["O", "18f", 0.0529, 0.6417, 0.8002], ["S", "3a", 0, 0, 0]], "relaxed_in": "r²SCAN", "before_relaxation": {"source": "a calculated one from the Alexandria database", "space_group": "R-3", "cell": {"a": 6.897, "c": 20.286}, "sites": [["Bi", "18f", 0.0028, 0.3115, 0.425], ["O", "6c", 0, 0, 0.3814], ["O", "18f", 0.0169, 0.6442, 0.7961], ["S", "3a", 0, 0, 0]]}}, "notes_on_the_results": {"notes": ["DFT reaches this structure both by itself and after a learned potential has taken the relaxation's first steps. No distortion of lower symmetry was looked for, except any that an order of spins or orbitals brings, so the crystal may be unstable against one.", "The crystal's relaxation moved far from the starting structure.", "Through its 5 O and 1 S, Bi shares edges with 7 Bi, and corners with 5 Bi (Bi–O/S–Bi 96 to 180°).", "No moments survive from a start with parallel spins.", "The band gap is indirect, from Γ to the zone-boundary point k = (0.5, 0, 0.5). The least direct gap lies at the zone-boundary point k = (0.5, 0, 0.5). Here k is in the reciprocal axes of the conventional cell.", "Without spin–orbit coupling, a wide gap in r²SCAN of an oxide of Bi is typically within about 10% of the measured edge of absorption."]}, "run_times": {"relaxation_and_ground_state": ["The learned potential PET-MAD, first guess at the structure, which DFT may not use (15 atoms): 11 s on 4 vCPUs (AMD EPYC).", "r²SCAN single point, 3 runs (15 atoms): from 6 s (25 k-points) to 16 s (50 k-points, spin-polarised) on 4 vCPUs (AMD EPYC), summing to 36 s.", "r²SCAN relaxation, 2 runs (15 atoms): 9 s (50 k-points, 8 steps) and 10 s (196 k-points, 2 steps) on 16 vCPUs (AMD EPYC).", "r²SCAN relaxation, 2 runs (15 atoms, 25 k-points): 10 s (4 steps) and 14 s (8 steps) on 4 vCPUs (AMD EPYC).", "r²SCAN single point with band energies, 2 runs (15 atoms, 50 k-points): 10 s (bands at 12 k-points) and 16 s (bands at 37 k-points) on 4 vCPUs (AMD EPYC).", "r²SCAN+SOC single point with band energies, 2 runs (15 atoms, 25 k-points): 11 s (bands at 9 k-points) and 17 s (with a search for the band edges over many further k-points) on 16 vCPUs (AMD EPYC).", "Together these used 19 vCPU-minutes."]}}